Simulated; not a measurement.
{"formula": "Sc13In2", "space_group": "P-1", "property": "relaxed structure and formation energy", "method": {"name": "r²SCAN", "program": "dft", "known_error": "On alloys and other crystals with few anions or none in our tests, it missed measured formation enthalpies by 0.05 eV per atom and volumes by 1.5% on average. Its competing phases and elements may have used any of our builds. Put on one zero, their energies agreed within 0.13 meV per atom in nine of ten, but about one magnetic run in fifty ended in another state."}, "notes": ["A learned potential took the relaxation's first steps, and DFT finished it. No distortion of lower symmetry was looked for, except any that an order of spins or orbitals brings, so the crystal may be unstable against one.", "The hull is built from a list of measured and predicted phases of these elements, in the same method. Most of those were relaxed by a learned potential and then loosely by DFT, which in a few left the potential's cell as it was.", "In our tests the cohesive energies of 22 transition metals missed by 0.4 eV per atom on average, and a compound carries its elements' errors in proportion.", "The states at the Fermi level are averaged over about 0.1 eV.", "A label such as Sc1 counts that element's sites, in the structure's order.", "The formation energy is relative to hcp Sc (ferromagnetic in r²SCAN, unlike the real metal; the moments lower that metal by about 40 meV per Sc atom) and tetragonal In.", "Our list of phases has no other structure of this formula, so none was compared.", "r²SCAN can give a metal moments that are too large, or that the real one lacks, and can choose the wrong order."], "structure": {"cell": {"a": 6.233, "b": 7.962, "c": 8.177, "alpha": 66.77, "beta": 78.9, "gamma": 82.69}, "sites": [["Sc", "1a", 0, 0, 0], ["Sc", "2i", 0.1205, 0.4804, 0.7542], ["Sc", "2i", 0.2002, 0.2196, 0.1595], ["Sc", "2i", 0.2624, 0.939, 0.5835], ["Sc", "2i", 0.3165, 0.6608, 0.9743], ["Sc", "2i", 0.3741, 0.4116, 0.3904], ["Sc", "2i", 0.477, 0.1426, 0.7962], ["In", "2i", 0.063, 0.7653, 0.3815]], "relaxed_in": "r²SCAN", "before_relaxation": {"source": "a calculated one from the Alexandria database", "space_group": "P-1", "cell": {"a": 6.232, "b": 7.914, "c": 8.148, "alpha": 67.04, "beta": 78.59, "gamma": 82.43}, "sites": [["Sc", "1a", 0, 0, 0], ["Sc", "2i", 0.1212, 0.4827, 0.7517], ["Sc", "2i", 0.2025, 0.2213, 0.1579], ["Sc", "2i", 0.2614, 0.9382, 0.5839], ["Sc", "2i", 0.3106, 0.6576, 0.9776], ["Sc", "2i", 0.3767, 0.4103, 0.3889], ["Sc", "2i", 0.4768, 0.1463, 0.7944], ["In", "2i", 0.0624, 0.764, 0.3802]]}}, "values": {"formation_energy_eV_per_atom": -0.126, "energy_above_hull_meV_per_atom": 77, "cohesive_energy_eV_per_atom": 3.94, "band_gap_eV": 0.0, "states_at_fermi_level_per_eV_per_atom": 0.96, "unenhanced_sommerfeld_coefficient_mJ_per_K2_per_mol_of_atoms": 2.26, "density_g_per_cm3": 3.7, "volume_Å3_per_atom": 24.36, "magnetic_order": "ferromagnetic", "kind_of_order_is_decided_in_this_method": true, "net_moment_μB_per_formula_unit": 4.42, "dimensions_of_bonding": 3, "is_polar": false, "nearest_neighbours_Å": {"Sc–In": 2.97, "Sc–Sc": 3.05}, "neighbours": {"Sc1": "2 In at 3.01 Å and 10 Sc (6 at 3.05 to 3.22 and 4 at 3.65 to 3.67 Å)", "Sc2": "2 In at 3.02 and 3.05 Å and 10 Sc at 3.13 to 3.65 Å", "Sc3": "11 Sc at 3.05 to 3.50 Å and 1 In at 3.48 Å", "Sc4": "2 In at 2.97 and 3.04 Å and 11 Sc at 3.12 to 3.67 Å", "Sc5": "12 Sc at 3.13 to 3.72 Å", "Sc6": "2 In at 3.14 and 3.19 Å and 11 Sc at 3.24 to 3.56 Å", "Sc7": "1 In at 2.99 Å and 12 Sc at 3.21 to 3.79 Å", "In": "9 Sc at 2.97 to 3.48 Å"}, "lowest_mixture_of_other_formulas": [{"formula": "Sc3In", "space_group": "P6_3/mmc", "share_of_atoms": 0.533, "formation_energy_eV_per_atom": -0.382, "structure_is_from": "the Materials Project"}, {"formula": "Sc", "share_of_atoms": 0.467}], "energy_above_that_mixture_meV_per_atom": 77}, "run_times": {"relaxation_and_ground_state": ["The learned potential PET-MAD, first guess at the structure, which DFT may not use (15 atoms): 13 s on 4 vCPUs (AMD EPYC).", "r²SCAN single point, 11 runs (15 atoms): from 12 s (96 k-points, light settings) to 1.9 min (280 k-points, spin-polarised) on 16 vCPUs (AMD EPYC), summing to 7.5 min.", "r²SCAN relaxation, 2 runs (15 atoms, 120 k-points): 59 s (8 steps) and 89 s (spin-polarised, 6 steps) on 16 vCPUs (AMD EPYC).", "r²SCAN single point with band energies (15 atoms, 280 k-points, bands at 357 k-points, spin-polarised): 3.5 min on 16 vCPUs (AMD EPYC).", "Together these used 3.6 vCPU-hours."]}}